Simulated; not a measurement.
{"subject": "A step of wet etching: the Si–O bond of SiF₃–OHf(OH)₃, attacked in water by OH⁻, with 3 further water molecules", "context": "The cluster is a free molecule that stands for one site of a silicate of Hf, with no lattice to hold it. A metal starts with at most four neighbours here, fewer than it has in many solids, and so may react far more easily than its film. Its levels include its uptake of water, which is taken to be fast, so they aren't like for like with a nonmetal's. It can take up only the case's own few waters, which it shares with any second metal, so it may still have too few. The etchant is met in TMAH, KOH and ammonia baths. Clusters and etchants are crossed systematically, so this needn't be a workable etch, and one step's rate isn't a film's etch rate.", "cluster_smiles": "[OH][Hf]([OH])([OH])[O:2][Si:1](F)(F)F", "etchant_smiles": "[OH-:3]", "numbered_atoms": "1 is the centre, 2 leaves it, and 3 or an atom like it attacks. Protons on N, O, S and halogens are free to move, so the names are of the starting forms.", "total_charge": -1, "method": {"search": "A learned potential (OrbMol-v2), with a correction for the solvent that we fitted to DFT, searched at random for the complexes, intermediates and saddles, with protons passing directly or by way of the other molecules. It kept only paths on which the named etchant breaks the named bond, though a water may bind the centre too, and which leave the cluster's other bonds whole. So an attack by another of the molecules, on another bond or on a capping group may be faster. It also left out structures with a further bridge to a metal, which can be much lower. Most of that search ran on a quicker network that we taught to copy the potential, which then refined the lowest. A second search tried more of the waters on each metal, and other ways of sharing them and their protons, at the minima and saddles of the likelier paths, and a third did so again at those that then seemed to decide the barrier. DFT converged those that seemed clearly lower, and ωB97M-V chose among them. B3LYP-D4 binds each of a metal's ligands about 10 kJ/mol more weakly than ωB97M-V. That, and its liking for H₃O⁺, were then allowed for in choosing those forms, the paths and the side wells. All structures are closed shells, so no path by way of radicals, or of the solid's own electrons and holes, was searched.", "structures_and_vibrations": "B3LYP-D4 in PySCF, in a C-PCM continuum of water with SMD's radii (but at least 2 Å for metals), then converged the lowest candidates, followed each saddle downhill to both its ends by relaxations in short steps, and gave the vibrations, by differences of its forces. Its basis is def2-SVP on H to F, and def2-TZVP on heavier atoms without the main groups' f functions, with diffuse functions on N, chalcogens and halogens. Every structure, vibration and energy here is from DFT or beyond. ", "energies": "Final energies are single points by PySCF, in the def2-TZVPD basis with density fitting, in SMD's continuum of water at 25 °C, with SMD18's radii for Br and I and at least 2 Å for each metal. Elements past Kr have def2's scalar-relativistic core potentials, and there is no other relativity, no spin–orbit coupling and no counterpoise correction. The second continuum is C-PCM, with 1.2 times the van der Waals radii (1.32 Å for H, and at least 2.4 Å for metals) and no surface tensions. The values in a vacuum are on the same structures. There most ions with two or more negative charges don't bind their last electrons, which only the basis holds in. CCSD(T) is a composite estimate of its basis limit in a vacuum, with ωB97M-V's solvation energy added: Hartree–Fock in quadruple zeta, MP2's correlation extrapolated from triple and quadruple zeta (both by PySCF), and Psi4's DLPNO-CCSD(T) less its local MP2 in triple zeta, with its normal cut-offs, but for a tight one on pairs and looser ones on triples. The bases are jun-cc-pV(n+d)Z for H, B to F and Al to Cl, cc-pwCVnZ for the d block, and aug-cc-pwCVnZ less its highest diffuse shell for the heavier p block, with core potentials from Cu on. The d block's outer cores and the heavier p block's d shells are correlated, and other cores are frozen. On 14 small reactions of ours, the local approximation was 0.014 eV (0.6% of their mean size) from canonical CCSD(T) on average, and at most 0.04 eV (3%), and bound every complex a little too weakly.", "charges_and_bond_orders": "Charges, Wiberg's bond orders (both in intrinsic atomic orbitals) and frontier levels are ωB97M-V's in SMD. Atoms are numbered by their lines in that point's own structure, and angles are in degrees.", "free_energies": "A free energy adds to each method's energy the zero-point and thermal terms of a rigid rotor and harmonic oscillator, with Grimme's free-rotor entropy for soft modes, at 1 mol/L. Each state is the lowest arrangement that was found for it, with no symmetry number or entropy of conformers, so values are for one bond. Changes of conformer and of hydrogen bonds, the moves of protons away from an intermediate's centre or within the reactants' and products' complexes, and a metal's uptake of water are all taken to be fast.", "barriers_and_rates": "The barrier is the largest rise in free energy along the path, from the separate reactants, their complex, or any intermediate that is reached before that rise's top. B3LYP-D4, with estimated thermal terms, judges which minima off the path are so reached. But where such a minimum seemed deep enough to raise the barrier, and its way in lay within about 30 kJ/mol of that top, ωB97M-V at 25 °C settles it for all methods. Every method's barrier is along the path that is lowest by ωB97M-V, which needn't be its own lowest. Rates are Eyring's, with no tunnelling or recrossing. The continuum is that of pure water at 25 °C at every temperature, which is a rough stand-in for a hot or concentrated bath, and its own entropy is counted in the energy. Bringing molecules together costs a gas's entropy here, so a barrier from the separate reactants probably grows too fast with temperature, by roughly 15 kJ/mol in 100 K, and these rates give no reliable activation energy."}, "known_errors": "These calculations missed their check against measurements, in every method. On 31 measured rates of molecules in water, ωB97M-V's barriers are 13 kJ/mol (17%) off on average, which is over a hundredfold in rate. It orders 49 of 53 clearly different pairs of molecules' rates rightly, but its differences are about as far off as the measured ones are large. Against 19 etch rates of Si, Ge and their compounds, each taken as one site's barrier, it's 27 kJ/mol (30%) off, and orders only 16 of 21 clear pairs rightly, so it doesn't predict selectivities. Its 22 activation energies are 30 kJ/mol (51%) too low on average. No molecule tested an oxidation, fluoride's attack on Si, or any bond of Si or Ge but Si–O, and nothing tested HfO₂, ZrO₂, a low-k film or any III–V compound but AlN. For Si–O bonds, ωB97M-V's barriers are 13 kJ/mol (19%) too high on average for four methylsiloxanes with H₃O⁺ and OH⁻, but 30 (30%) too low against six etch rates of silica. Water's own path also runs in such a bath, so a barrier above water's doesn't mean that this etchant slows the step. In our own tests, three new searches in place of the one, with an earlier and less thorough way of following them up, moved 102 barriers by 4 kJ/mol (6%) on average, 13 of them by over 10, and by at most 26. Converging and vibrating the structures again in a triple-zeta basis on every atom moved 21 smaller cases' barriers by 1.2 kJ/mol (1.4%) on average, and by at most 4. The forces leave out the grid's response. Adding it, on a finer grid, moved 34 structures' free energies by 0.3 kJ/mol on average (0.4% of a typical barrier), and by at most 3.", "separate_reactants": {"about": "The zero of every level is the cluster alone at 1 mol/L, and the etchant together with its waters at 1 mol/L, each in the continuum. Its metal has taken up no more water there, so the other levels include any that it then binds.", "cluster": {"centre": "Si6", "centre's_charge": 2.12, "centre's_neighbours": [{"atoms": "Si6–O5", "group": "O(Hf), which leaves", "length_ang": 1.564, "bond_order": 0.89, "charge": -0.98, "hydrogen_bonds_accepted": 0}, {"atoms": "Si6–F7", "group": "F", "length_ang": 1.594, "bond_order": 0.64, "charge": -0.58, "hydrogen_bonds_accepted": 0, "angle_from_the_leaving_atom": 113}, {"atoms": "Si6–F8", "group": "F", "length_ang": 1.594, "bond_order": 0.64, "charge": -0.58, "hydrogen_bonds_accepted": 0, "angle_from_the_leaving_atom": 113}, {"atoms": "Si6–F9", "group": "F", "length_ang": 1.594, "bond_order": 0.64, "charge": -0.58, "hydrogen_bonds_accepted": 0, "angle_from_the_leaving_atom": 113}], "highest_filled_eV": -11.536, "lowest_empty_eV": 0.482, "imaginary_modes_counted_as_real_per_cm": ["28i"]}, "etchant_with_its_waters": {"molecules": "OH⁻ + 3 H₂O", "highest_filled_eV": -9.85}}, "mechanism": "associative: the centre takes a new group, and the bond breaks afterwards", "lowest_path_found": [{"point": "the reactants' complex", "molecules": "HfSiH₆O₆F₃⁻ + 2 H₂O", "free_energy_at_25_C_kJ_per_mol": {"ωB97M-V": -91.7, "PBE0-D3(BJ)": -71.1, "r²SCAN-D4": -86.4, "LC-ωPBE-D3(BJ)": -81.7, "ωB97M-V in C-PCM": -127.9}, "energy_without_thermal_terms_by_ωB97M-V_kJ_per_mol": -175.4, "centre": "Si6", "centre's_charge": 2.08, "centre's_neighbours": [{"atoms": "Si6–O5", "group": "O(Hf), which leaves", "length_ang": 1.554, "bond_order": 0.95, "charge": -1.0, "hydrogen_bonds_accepted": 0}, {"atoms": "Si6–F7", "group": "F", "length_ang": 1.602, "bond_order": 0.63, "charge": -0.58, "hydrogen_bonds_accepted": 0, "angle_from_the_leaving_atom": 113}, {"atoms": "Si6–F8", "group": "F", "length_ang": 1.6, "bond_order": 0.63, "charge": -0.58, "hydrogen_bonds_accepted": 0, "angle_from_the_leaving_atom": 115}, {"atoms": "Si6–F9", "group": "F", "length_ang": 1.601, "bond_order": 0.63, "charge": -0.58, "hydrogen_bonds_accepted": 0, "angle_from_the_leaving_atom": 114}], "imaginary_modes_counted_as_real_per_cm": ["46i"]}, {"point": "saddle 1", "what": "Between the two ends of its descents, Si6–O13 forms and H22 moves from O13 to O10.", "unstable_mode_per_cm": "173i", "that_mode_mostly_changes": ["Si6–O13"], "free_energy_at_25_C_kJ_per_mol": {"ωB97M-V": -73.3, "PBE0-D3(BJ)": -49.4, "r²SCAN-D4": -66.6, "LC-ωPBE-D3(BJ)": -63.0, "ωB97M-V in C-PCM": -109.3}, "energy_without_thermal_terms_by_ωB97M-V_kJ_per_mol": -160.3, "centre": "Si6", "centre's_charge": 2.02, "centre's_neighbours": [{"atoms": "Si6–O5", "group": "O(Hf), which leaves", "length_ang": 1.58, "bond_order": 0.88, "charge": -1.0, "hydrogen_bonds_accepted": 0}, {"atoms": "Si6–F7", "group": "F", "length_ang": 1.615, "bond_order": 0.61, "charge": -0.59, "hydrogen_bonds_accepted": 0, "angle_from_the_leaving_atom": 120}, {"atoms": "Si6–F8", "group": "F", "length_ang": 1.619, "bond_order": 0.6, "charge": -0.59, "hydrogen_bonds_accepted": 0, "angle_from_the_leaving_atom": 123}, {"atoms": "Si6–F9", "group": "F", "length_ang": 1.653, "bond_order": 0.57, "charge": -0.62, "hydrogen_bonds_accepted": 0, "angle_from_the_leaving_atom": 102}, {"atoms": "Si6–O13", "group": "OH₂", "length_ang": 2.206, "bond_order": 0.25, "charge": -0.76, "hydrogen_bonds_accepted": 0, "angle_from_the_leaving_atom": 86}], "other_changing_bonds": [{"atoms": "O10–H22", "length_ang": 1.569, "bond_order": 0.17}]}, {"point": "intermediate 1", "what": "an adduct", "molecules": "HfSiH₈O₇F₃⁻ + H₂O", "free_energy_at_25_C_kJ_per_mol": {"ωB97M-V": -107.2, "PBE0-D3(BJ)": -83.8, "r²SCAN-D4": -99.3, "LC-ωPBE-D3(BJ)": -99.4, "ωB97M-V in C-PCM": -138.2}, "energy_without_thermal_terms_by_ωB97M-V_kJ_per_mol": -198.7, "centre": "Si6", "centre's_charge": 1.97, "centre's_neighbours": [{"atoms": "Si6–O5", "group": "O(Hf), which leaves", "length_ang": 1.621, "bond_order": 0.78, "charge": -0.98, "hydrogen_bonds_accepted": 0}, {"atoms": "Si6–F7", "group": "F", "length_ang": 1.761, "bond_order": 0.44, "charge": -0.63, "hydrogen_bonds_accepted": 1, "angle_from_the_leaving_atom": 93}, {"atoms": "Si6–F8", "group": "F", "length_ang": 1.648, "bond_order": 0.58, "charge": -0.61, "hydrogen_bonds_accepted": 0, "angle_from_the_leaving_atom": 118}, {"atoms": "Si6–F9", "group": "F", "length_ang": 1.717, "bond_order": 0.5, "charge": -0.66, "hydrogen_bonds_accepted": 0, "angle_from_the_leaving_atom": 95}, {"atoms": "Si6–O11", "group": "OH", "length_ang": 1.688, "bond_order": 0.66, "charge": -0.89, "hydrogen_bonds_accepted": 1, "angle_from_the_leaving_atom": 122}]}, {"point": "saddle 2", "what": "Between the two ends of its descents, H15 moves from O13 to O5 and H23 moves from O3 to O13.", "unstable_mode_per_cm": "953i", "that_mode_mostly_changes": ["O5–H15", "O13–H15", "O3–H23", "O13–H23"], "free_energy_at_25_C_kJ_per_mol": {"ωB97M-V": -62.9, "PBE0-D3(BJ)": -46.3, "r²SCAN-D4": -68.0, "LC-ωPBE-D3(BJ)": -59.6, "ωB97M-V in C-PCM": -92.2}, "energy_without_thermal_terms_by_ωB97M-V_kJ_per_mol": -147.0, "centre": "Si6", "centre's_charge": 1.98, "centre's_neighbours": [{"atoms": "Si6–O5", "group": "O(Hf), which leaves", "length_ang": 1.653, "bond_order": 0.69, "charge": -0.94, "hydrogen_bonds_accepted": 1}, {"atoms": "Si6–F7", "group": "F", "length_ang": 1.713, "bond_order": 0.5, "charge": -0.66, "hydrogen_bonds_accepted": 0, "angle_from_the_leaving_atom": 93}, {"atoms": "Si6–F8", "group": "F", "length_ang": 1.746, "bond_order": 0.45, "charge": -0.62, "hydrogen_bonds_accepted": 1, "angle_from_the_leaving_atom": 92}, {"atoms": "Si6–F9", "group": "F", "length_ang": 1.645, "bond_order": 0.59, "charge": -0.6, "hydrogen_bonds_accepted": 0, "angle_from_the_leaving_atom": 117}, {"atoms": "Si6–O11", "group": "OH", "length_ang": 1.672, "bond_order": 0.7, "charge": -0.91, "hydrogen_bonds_accepted": 1, "angle_from_the_leaving_atom": 120}], "other_changing_bonds": [{"atoms": "O3–H23", "length_ang": 1.348, "bond_order": 0.31}, {"atoms": "O5–H15", "length_ang": 1.25, "bond_order": 0.37}, {"atoms": "O13–H15", "length_ang": 1.176, "bond_order": 0.45}, {"atoms": "O13–H23", "length_ang": 1.109, "bond_order": 0.53}]}, {"point": "intermediate 2", "what": "an adduct", "molecules": "HfSiH₈O₇F₃⁻ + H₂O", "free_energy_at_25_C_kJ_per_mol": {"ωB97M-V": -90.9, "PBE0-D3(BJ)": -66.1, "r²SCAN-D4": -84.3, "LC-ωPBE-D3(BJ)": -81.4, "ωB97M-V in C-PCM": -118.7}, "energy_without_thermal_terms_by_ωB97M-V_kJ_per_mol": -182.9, "centre": "Si6", "centre's_charge": 2.0, "centre's_neighbours": [{"atoms": "Si6–O5", "group": "OH(Hf), which leaves", "length_ang": 1.683, "bond_order": 0.65, "charge": -0.85, "hydrogen_bonds_accepted": 0}, {"atoms": "Si6–F7", "group": "F", "length_ang": 1.705, "bond_order": 0.51, "charge": -0.65, "hydrogen_bonds_accepted": 0, "angle_from_the_leaving_atom": 91}, {"atoms": "Si6–F8", "group": "F", "length_ang": 1.641, "bond_order": 0.59, "charge": -0.61, "hydrogen_bonds_accepted": 0, "angle_from_the_leaving_atom": 117}, {"atoms": "Si6–F9", "group": "F", "length_ang": 1.717, "bond_order": 0.47, "charge": -0.61, "hydrogen_bonds_accepted": 1, "angle_from_the_leaving_atom": 90}, {"atoms": "Si6–O11", "group": "OH", "length_ang": 1.662, "bond_order": 0.72, "charge": -0.92, "hydrogen_bonds_accepted": 0, "angle_from_the_leaving_atom": 123}]}, {"point": "saddle 3", "what": "Between the two ends of its descents, Si6–O11 forms and H16 moves from O11 to O10.", "unstable_mode_per_cm": "85i", "that_mode_mostly_changes": ["Si6–O11"], "free_energy_at_25_C_kJ_per_mol": {"ωB97M-V": -68.9, "PBE0-D3(BJ)": -43.2, "r²SCAN-D4": -60.8, "LC-ωPBE-D3(BJ)": -60.2, "ωB97M-V in C-PCM": -99.8}, "energy_without_thermal_terms_by_ωB97M-V_kJ_per_mol": -156.0, "centre": "Si6", "centre's_charge": 2.0, "centre's_neighbours": [{"atoms": "Si6–O5", "group": "OH(Hf), which leaves", "length_ang": 1.754, "bond_order": 0.55, "charge": -0.84, "hydrogen_bonds_accepted": 0}, {"atoms": "Si6–F7", "group": "F", "length_ang": 1.634, "bond_order": 0.58, "charge": -0.61, "hydrogen_bonds_accepted": 0, "angle_from_the_leaving_atom": 97}, {"atoms": "Si6–F8", "group": "F", "length_ang": 1.661, "bond_order": 0.57, "charge": -0.61, "hydrogen_bonds_accepted": 0, "angle_from_the_leaving_atom": 88}, {"atoms": "Si6–F9", "group": "F", "length_ang": 1.687, "bond_order": 0.54, "charge": -0.63, "hydrogen_bonds_accepted": 0, "angle_from_the_leaving_atom": 167}, {"atoms": "Si6–O11", "group": "OH₂", "length_ang": 3.066, "bond_order": 0.05, "charge": -0.84, "hydrogen_bonds_accepted": 0, "angle_from_the_leaving_atom": 82}, {"atoms": "Si6–O13", "group": "OH", "length_ang": 1.686, "bond_order": 0.66, "charge": -0.87, "hydrogen_bonds_accepted": 1, "angle_from_the_leaving_atom": 88}]}, {"point": "intermediate 3", "what": "an adduct", "molecules": "HfSiH₁₀O₈F₃⁻", "free_energy_at_25_C_kJ_per_mol": {"ωB97M-V": -95.4, "PBE0-D3(BJ)": -69.8, "r²SCAN-D4": -89.5, "LC-ωPBE-D3(BJ)": -91.0, "ωB97M-V in C-PCM": -125.3}, "energy_without_thermal_terms_by_ωB97M-V_kJ_per_mol": -191.6, "centre": "Si6", "centre's_charge": 1.93, "centre's_neighbours": [{"atoms": "Si6–O5", "group": "OH(Hf), which leaves", "length_ang": 1.854, "bond_order": 0.44, "charge": -0.83, "hydrogen_bonds_accepted": 0}, {"atoms": "Si6–F7", "group": "F", "length_ang": 1.716, "bond_order": 0.5, "charge": -0.66, "hydrogen_bonds_accepted": 0, "angle_from_the_leaving_atom": 89}, {"atoms": "Si6–F8", "group": "F", "length_ang": 1.708, "bond_order": 0.51, "charge": -0.66, "hydrogen_bonds_accepted": 0, "angle_from_the_leaving_atom": 177}, {"atoms": "Si6–F9", "group": "F", "length_ang": 1.712, "bond_order": 0.5, "charge": -0.66, "hydrogen_bonds_accepted": 0, "angle_from_the_leaving_atom": 87}, {"atoms": "Si6–O11", "group": "OH", "length_ang": 1.766, "bond_order": 0.53, "charge": -0.88, "hydrogen_bonds_accepted": 1, "angle_from_the_leaving_atom": 89}, {"atoms": "Si6–O13", "group": "OH", "length_ang": 1.778, "bond_order": 0.53, "charge": -0.88, "hydrogen_bonds_accepted": 1, "angle_from_the_leaving_atom": 90}]}, {"point": "saddle 4", "what": "Between the two ends of its descents, Si6–O5 breaks.", "unstable_mode_per_cm": "83i", "that_mode_mostly_changes": ["O5–Si6"], "free_energy_at_25_C_kJ_per_mol": {"ωB97M-V": -63.9, "PBE0-D3(BJ)": -37.5, "r²SCAN-D4": -56.7, "LC-ωPBE-D3(BJ)": -54.2, "ωB97M-V in C-PCM": -94.9}, "energy_without_thermal_terms_by_ωB97M-V_kJ_per_mol": -157.4, "centre": "Si6", "centre's_charge": 1.99, "centre's_neighbours": [{"atoms": "Si6–O5", "group": "OH(Hf), which leaves", "length_ang": 2.925, "bond_order": 0.06, "charge": -0.9, "hydrogen_bonds_accepted": 0}, {"atoms": "Si6–F7", "group": "F", "length_ang": 1.662, "bond_order": 0.56, "charge": -0.62, "hydrogen_bonds_accepted": 0, "angle_from_the_leaving_atom": 71}, {"atoms": "Si6–F8", "group": "F", "length_ang": 1.693, "bond_order": 0.53, "charge": -0.64, "hydrogen_bonds_accepted": 0, "angle_from_the_leaving_atom": 81}, {"atoms": "Si6–F9", "group": "F", "length_ang": 1.642, "bond_order": 0.57, "charge": -0.61, "hydrogen_bonds_accepted": 0, "angle_from_the_leaving_atom": 173}, {"atoms": "Si6–O11", "group": "OH", "length_ang": 1.708, "bond_order": 0.63, "charge": -0.88, "hydrogen_bonds_accepted": 1, "angle_from_the_leaving_atom": 79}, {"atoms": "Si6–O13", "group": "OH", "length_ang": 1.727, "bond_order": 0.59, "charge": -0.89, "hydrogen_bonds_accepted": 1, "angle_from_the_leaving_atom": 86}]}, {"point": "the products' complex", "molecules": "HfH₈O₆ + SiH₂O₂F₃⁻", "free_energy_at_25_C_kJ_per_mol": {"ωB97M-V": -92.6, "PBE0-D3(BJ)": -70.0, "r²SCAN-D4": -85.5, "LC-ωPBE-D3(BJ)": -83.7, "ωB97M-V in C-PCM": -120.4}, "energy_without_thermal_terms_by_ωB97M-V_kJ_per_mol": -185.1, "centre": "Si6", "centre's_charge": 2.01, "centre's_neighbours": [{"atoms": "Si6–O5", "group": "OH(Hf), which leaves", "length_ang": 3.991, "bond_order": 0, "charge": -0.91, "hydrogen_bonds_accepted": 0}, {"atoms": "Si6–F7", "group": "F", "length_ang": 1.7, "bond_order": 0.49, "charge": -0.62, "hydrogen_bonds_accepted": 1}, {"atoms": "Si6–F8", "group": "F", "length_ang": 1.707, "bond_order": 0.51, "charge": -0.65, "hydrogen_bonds_accepted": 0}, {"atoms": "Si6–F9", "group": "F", "length_ang": 1.638, "bond_order": 0.6, "charge": -0.6, "hydrogen_bonds_accepted": 0}, {"atoms": "Si6–O11", "group": "OH", "length_ang": 1.677, "bond_order": 0.68, "charge": -0.88, "hydrogen_bonds_accepted": 1}, {"atoms": "Si6–O13", "group": "OH", "length_ang": 1.677, "bond_order": 0.68, "charge": -0.88, "hydrogen_bonds_accepted": 1}]}], "barrier": {"at_25_C_kJ_per_mol": {"ωB97M-V": 44.3, "PBE0-D3(BJ)": 46.4, "r²SCAN-D4": 42.7, "LC-ωPBE-D3(BJ)": 45.1, "ωB97M-V in C-PCM": 45.9}, "range_over_the_methods_kJ_per_mol": 3.7, "that_range_as_percent_of_ωB97M-V's_barrier": 8, "by_ωB97M-V_it_runs": "from intermediate 1 to saddle 2", "its_parts_by_ωB97M-V_kJ_per_mol": {"energy_in_a_vacuum": 29.3, "the_continuum": 22.4, "zero_point_energy": -12.9, "thermal_enthalpy": -5.3, "minus_T_times_entropy": 10.8}, "the_same_rise_by_the_structures'_B3LYP-D4_kJ_per_mol": 44.0}, "rates": [{"celsius": 25, "barrier_by_ωB97M-V_kJ_per_mol": 44.3, "log10_of_the_rate_per_second_with_1_mol_per_L_of_etchant": {"ωB97M-V": 5.0, "PBE0-D3(BJ)": 4.7, "r²SCAN-D4": 5.3, "LC-ωPBE-D3(BJ)": 4.9, "ωB97M-V in C-PCM": 4.7}}, {"celsius": 80, "barrier_by_ωB97M-V_kJ_per_mol": 46.1, "log10_of_the_rate_per_second_with_1_mol_per_L_of_etchant": {"ωB97M-V": 6.0, "PBE0-D3(BJ)": 5.8, "r²SCAN-D4": 6.4, "LC-ωPBE-D3(BJ)": 6.0, "ωB97M-V in C-PCM": 5.8}}], "another_path": {"mechanism": "associative: the centre takes a new group, and the bond breaks afterwards", "points": ["the reactants' complex", "saddle 1", "intermediate 1", "saddle 2", "intermediate 2", {"point": "saddle 5", "what": "Between the two ends of its descents, Si6–O5 breaks and H18 moves from O13 to O3.", "unstable_mode_per_cm": "70i", "that_mode_mostly_changes": ["O5–Si6"], "free_energy_at_25_C_kJ_per_mol": {"ωB97M-V": -45.5, "PBE0-D3(BJ)": -24.5, "r²SCAN-D4": -42.0, "LC-ωPBE-D3(BJ)": -34.7, "ωB97M-V in C-PCM": -75.9}, "energy_without_thermal_terms_by_ωB97M-V_kJ_per_mol": -131.7, "centre": "Si6", "centre's_charge": 2.0, "centre's_neighbours": [{"atoms": "Si6–O5", "group": "OH(Hf), which leaves", "length_ang": 2.396, "bond_order": 0.19, "charge": -0.86, "hydrogen_bonds_accepted": 0}, {"atoms": "Si6–F7", "group": "F", "length_ang": 1.648, "bond_order": 0.57, "charge": -0.62, "hydrogen_bonds_accepted": 0, "angle_from_the_leaving_atom": 170}, {"atoms": "Si6–F8", "group": "F", "length_ang": 1.616, "bond_order": 0.61, "charge": -0.59, "hydrogen_bonds_accepted": 0, "angle_from_the_leaving_atom": 79}, {"atoms": "Si6–F9", "group": "F", "length_ang": 1.618, "bond_order": 0.6, "charge": -0.59, "hydrogen_bonds_accepted": 0, "angle_from_the_leaving_atom": 78}, {"atoms": "Si6–O13", "group": "O", "length_ang": 1.571, "bond_order": 0.97, "charge": -1.08, "hydrogen_bonds_accepted": 2, "angle_from_the_leaving_atom": 85}], "other_changing_bonds": [{"atoms": "O3–H18", "length_ang": 1.033, "bond_order": 0.64}, {"atoms": "O13–H18", "length_ang": 1.501, "bond_order": 0.19}]}, "the products' complex"], "barrier_at_25_C_kJ_per_mol": {"ωB97M-V": 61.7, "PBE0-D3(BJ)": 59.4, "r²SCAN-D4": 57.4, "LC-ωPBE-D3(BJ)": 64.6, "ωB97M-V in C-PCM": 62.3}}, "other_minima": [{"point": "intermediate 4", "what": "an adduct", "molecules": "HfSiH₁₀O₈F₃⁻", "free_energy_at_25_C_kJ_per_mol": {"ωB97M-V": -95.5, "PBE0-D3(BJ)": -70.0, "r²SCAN-D4": -90.2, "LC-ωPBE-D3(BJ)": -90.9, "ωB97M-V in C-PCM": -129.8}, "energy_without_thermal_terms_by_ωB97M-V_kJ_per_mol": -184.1, "centre": "Si6", "centre's_charge": 1.95, "centre's_neighbours": [{"atoms": "Si6–O5", "group": "OH(Hf), which leaves", "length_ang": 1.802, "bond_order": 0.49, "charge": -0.84, "hydrogen_bonds_accepted": 0}, {"atoms": "Si6–F7", "group": "F", "length_ang": 1.706, "bond_order": 0.51, "charge": -0.65, "hydrogen_bonds_accepted": 0, "angle_from_the_leaving_atom": 89}, {"atoms": "Si6–F8", "group": "F", "length_ang": 1.697, "bond_order": 0.52, "charge": -0.65, "hydrogen_bonds_accepted": 0, "angle_from_the_leaving_atom": 176}, {"atoms": "Si6–F9", "group": "F", "length_ang": 1.691, "bond_order": 0.52, "charge": -0.65, "hydrogen_bonds_accepted": 0, "angle_from_the_leaving_atom": 91}, {"atoms": "Si6–O11", "group": "OH", "length_ang": 1.74, "bond_order": 0.56, "charge": -0.89, "hydrogen_bonds_accepted": 1, "angle_from_the_leaving_atom": 88}, {"atoms": "Si6–O13", "group": "OH₂", "length_ang": 1.901, "bond_order": 0.4, "charge": -0.74, "hydrogen_bonds_accepted": 0, "angle_from_the_leaving_atom": 89}], "imaginary_modes_counted_as_real_per_cm": ["16i"]}], "net_reaction": {"about": "That bond's reaction with the neutral reagent, between separate molecules in the continuum with no explicit water, each at 1 mol/L but for water, which is pure. Against eight measured equilibria, ωB97M-V's net reactions are 28 kJ/mol (109%) too favourable for the four in which HF replaces a borate's OH, and 6 (47%) off on average for the rest.", "smiles": "O + [OH][Hf]([OH])([OH])[O][Si](F)(F)F >> O[Si](F)(F)F + [OH][Hf]([OH])([OH])[OH]", "free_energy_at_25_C_kJ_per_mol": {"ωB97M-V": 28.6, "PBE0-D3(BJ)": 28.3, "r²SCAN-D4": 26.3, "LC-ωPBE-D3(BJ)": 30.6, "CCSD(T)": 29.7, "ωB97M-V in C-PCM": 24.9}, "energy_without_thermal_terms_by_ωB97M-V_kJ_per_mol": 50.1}, "other_saddles_or_held_points": {"about": "These are the structures' own B3LYP-D4 energies, with no thermal terms, above the reactants' complex. None is on the paths above.", "list": [{"between": ["intermediate 4", "intermediate 3"], "is_a_saddle": true, "energy_kJ_per_mol": 1.4, "changing_bonds_ang": ["O–H 1.29", "O–H 1.13"]}, {"between": ["intermediate 4", "intermediate 2"], "is_a_saddle": true, "energy_kJ_per_mol": 28.1, "changing_bonds_ang": ["Si–O 3.09"]}]}, "starts_in_the_search": 9903, "series": ["SiF₃ bound to a metal through O, in which what changes is the group that leaves", "SiF₃–OHf(OH)₃ with each etchant"], "structures_ang": {"the separate cluster": ["O 0.422 1.470 -1.947", "Hf 0.910 0.446 -0.334", "O 1.744 1.639 0.995", "O 2.151 -1.010 -0.812", "O -0.768 -0.358 0.479", "Si -2.120 -1.032 0.880", "F -2.247 -2.543 0.387", "F -3.399 -0.286 0.289", "F -2.351 -1.082 2.456", "H 0.527 2.418 -2.110", "H 2.620 1.568 1.400", "H 2.510 -1.230 -1.683"], "the reactants' complex": ["O 2.913 -0.375 -1.332", "Hf 1.408 -0.026 -0.022", "O -0.369 0.376 1.439", "O 0.927 -2.037 0.422", "O -0.142 -0.186 -1.473", "Si -1.587 -0.431 -1.990", "F -1.880 0.252 -3.409", "F -2.756 0.125 -1.049", "F -1.957 -1.972 -2.218", "O 1.225 2.057 -0.336", "O -1.597 -2.043 1.211", "O 2.667 0.167 1.557", "O -1.189 2.786 0.468", "H 2.793 -0.566 -2.271", "H -0.880 1.184 1.187", "H 1.507 -2.492 1.049", "H -0.998 -0.385 1.481", "H 2.457 0.337 2.484", "H -1.712 -2.566 2.017", "H 1.898 2.623 0.067", "H -0.647 -2.196 0.924", "H -1.801 2.740 -0.282", "H -0.278 2.627 0.076"], "saddle 1": ["O 2.904 -0.770 -1.114", "Hf 1.429 -0.230 0.163", "O -0.284 0.425 1.670", "O 0.801 -2.142 0.795", "O -0.130 -0.325 -1.233", "Si -1.546 0.097 -1.792", "F -1.701 0.632 -3.308", "F -2.740 0.619 -0.831", "F -2.253 -1.367 -2.089", "O 1.367 1.846 -0.249", "O -1.672 -1.887 1.709", "O 2.703 0.023 1.732", "O -0.870 2.175 -1.490", "H 2.748 -1.043 -2.028", "H -0.748 1.243 1.438", "H 1.348 -2.586 1.457", "H -0.974 -0.285 1.750", "H 2.536 0.377 2.614", "H -2.306 -2.009 0.986", "H 1.651 2.486 0.418", "H -0.778 -2.132 1.325", "H 0.002 2.145 -0.963", "H -1.486 2.707 -0.963"], "intermediate 1": ["O 1.704 -0.767 -0.225", "Hf 0.918 1.079 0.944", "O 0.033 1.604 -1.159", "O 0.129 2.797 1.694", "O -0.789 -0.018 1.013", "Si -2.119 -0.767 0.467", "F -2.126 0.137 -1.044", "F -3.586 -0.084 0.781", "F -2.315 -1.743 1.867", "O 1.750 0.321 2.633", "O -2.037 -2.150 -0.496", "O 2.572 1.998 0.185", "O 0.206 -2.009 -2.036", "H 2.598 -0.678 -0.589", "H 0.595 1.436 -1.931", "H -0.699 2.794 2.193", "H -0.793 1.073 -1.283", "H 2.904 2.064 -0.719", "H 0.016 -1.439 -2.797", "H 2.595 0.641 2.978", "H -2.049 -2.970 0.020", "H -0.659 -2.101 -1.562", "H 1.152 -1.216 -0.931"], "saddle 2": ["O -3.262 -0.557 0.313", "Hf -1.244 -0.669 0.210", "O -0.943 -0.225 2.314", "O -1.386 1.654 -0.090", "O 0.856 -0.030 0.092", "Si 1.856 0.454 -1.132", "F 3.001 -0.782 -0.827", "F 0.823 1.804 -1.531", "F 3.016 1.559 -0.760", "O -0.987 -2.624 0.672", "O 1.610 -0.094 -2.693", "O -1.152 -0.874 -1.813", "O 1.474 -0.047 2.415", "H -3.802 0.216 0.098", "H 1.327 -0.020 1.249", "H -2.181 1.978 -0.543", "H -1.433 0.522 2.688", "H -0.365 -0.724 -2.363", "H -0.617 1.909 -0.654", "H -0.855 -3.295 -0.012", "H 2.111 -0.898 -2.896", "H 1.779 0.829 2.705", "H 0.375 -0.085 2.559"], "intermediate 2": ["O 2.706 -0.220 -2.374", "Hf 1.310 -0.075 -0.928", "O -0.401 0.353 -2.468", "O 1.364 1.957 -0.794", "O -0.562 0.208 0.550", "Si -2.184 -0.195 0.744", "F -2.151 0.344 2.361", "F -3.290 0.964 0.390", "F -2.246 -0.698 -0.897", "O 0.556 -1.957 -1.089", "O -2.699 -1.712 1.187", "O 2.468 -0.357 0.744", "O 1.025 0.926 2.628", "H 2.902 -1.038 -2.850", "H -2.806 -1.823 2.143", "H -0.551 1.294 -2.649", "H 1.698 0.489 2.041", "H 1.271 1.863 2.642", "H -1.239 0.011 -2.081", "H -0.146 0.568 1.378", "H 2.708 -1.250 1.031", "H -0.370 -2.230 -1.058", "H 0.640 2.579 -0.650"], "saddle 3": ["O -2.752 -0.140 -0.902", "Hf -1.154 -1.192 -0.243", "O -1.889 -1.660 1.600", "O 0.857 -1.845 0.698", "O -0.431 0.850 0.619", "Si 0.946 1.881 0.964", "F 0.634 2.110 2.551", "F 0.128 3.123 0.223", "F 2.322 2.857 0.928", "O 0.098 -0.712 -1.829", "O 1.284 1.689 -2.078", "O -1.556 -3.042 -0.979", "O 1.922 0.518 0.787", "H -3.538 0.057 -0.376", "H -1.457 -1.861 2.440", "H 0.821 0.810 -1.994", "H 2.873 0.692 0.824", "H 1.403 -1.008 0.790", "H 0.570 2.342 -2.112", "H -1.242 1.381 0.595", "H -1.343 -3.272 -1.894", "H 0.719 -1.353 -2.202", "H 0.785 -2.223 1.589"], "intermediate 3": ["O -1.257 -2.074 -1.966", "Hf -0.106 -0.440 -1.673", "O 0.883 1.500 -1.023", "O 1.601 -1.242 -2.379", "O 0.553 -0.894 0.379", "Si 0.562 -0.259 2.121", "F 0.097 -1.823 2.654", "F 0.635 0.286 3.738", "F 2.202 -0.746 2.191", "O -0.673 0.614 -3.295", "O 1.027 1.328 1.503", "O -1.821 0.398 -0.450", "O -1.150 0.195 1.976", "H -2.190 -2.131 -1.717", "H 0.955 1.529 0.004", "H 0.486 2.334 -1.314", "H -1.618 0.353 0.564", "H -1.724 -0.455 2.405", "H 0.589 2.048 1.976", "H 1.168 -1.641 0.339", "H -2.072 1.312 -0.650", "H -0.424 1.524 -3.506", "H 2.277 -1.717 -1.878"], "saddle 4": ["O -3.232 -0.809 -0.941", "Hf -1.477 -1.145 0.021", "O -2.316 -1.862 1.723", "O 0.567 -1.462 1.073", "O -1.083 0.798 0.585", "Si 1.534 2.092 0.412", "F 1.137 1.904 2.015", "F 0.548 3.467 0.402", "F 2.940 2.938 0.462", "O -0.222 -0.346 -1.743", "O 1.176 1.848 -1.240", "O -1.087 -2.937 -0.897", "O 2.203 0.501 0.479", "H -3.730 0.015 -0.853", "H -1.799 -2.126 2.497", "H 0.330 0.474 -1.587", "H 2.564 0.211 -0.371", "H 1.021 -2.300 0.901", "H 0.713 2.594 -1.649", "H -1.005 1.022 1.522", "H -0.329 -3.185 -1.442", "H 0.319 -0.966 -2.254", "H 1.229 -0.727 0.886"], "the products' complex": ["O -2.268 1.524 -1.493", "Hf -1.968 -0.288 -0.592", "O 0.086 -0.138 -1.713", "O -2.653 -1.482 -2.092", "O -0.985 -1.751 0.397", "Si 2.673 -0.322 1.115", "F 1.649 -1.668 1.287", "F 3.728 1.010 0.960", "F 3.857 -1.149 1.888", "O -3.665 -0.196 0.525", "O 1.584 0.584 2.013", "O -0.884 1.060 0.985", "O 2.522 -0.458 -0.549", "H -1.647 2.249 -1.640", "H 3.061 0.181 -1.041", "H 0.211 0.659 -2.250", "H -0.001 0.832 1.375", "H 0.955 -0.306 -1.266", "H 1.888 1.486 2.195", "H -0.072 -1.768 0.731", "H -0.852 2.007 0.780", "H -3.928 -0.902 1.131", "H -3.292 -1.164 -2.745"], "saddle 5": ["O -0.300 3.097 0.301", "Hf -0.613 1.372 -0.714", "O 1.529 0.636 -0.439", "O -2.598 1.609 -1.073", "O -0.737 0.137 0.972", "Si 0.685 -1.107 2.444", "F 1.456 -1.918 3.654", "F 0.636 0.319 3.201", "F -0.728 -1.877 2.608", "O 0.119 2.082 -2.485", "O 0.530 -2.654 -0.858", "O -0.881 -0.646 -1.827", "O 1.585 -1.313 1.173", "H -0.463 3.166 1.252", "H -0.013 -3.380 -0.516", "H 2.052 0.441 -1.231", "H -0.722 -0.618 -2.783", "H 1.610 -0.171 0.200", "H 0.935 -2.217 -0.052", "H -1.598 0.174 1.412", "H -0.373 -1.441 -1.477", "H 0.961 1.886 -2.916", "H -3.074 2.419 -0.846"], "intermediate 4": ["O -2.311 -2.602 -0.202", "Hf -1.540 -0.731 -0.031", "O 0.020 -1.231 -1.384", "O 0.031 -1.491 1.482", "O -0.223 1.103 0.174", "Si 1.503 1.618 0.139", "F 1.084 2.858 -0.956", "F 3.139 2.049 0.013", "F 1.264 2.656 1.452", "O -2.625 -0.225 1.606", "O 1.881 0.236 1.125", "O -2.712 0.295 -1.324", "O 1.762 0.517 -1.389", "H -1.976 -3.250 -0.836", "H 0.369 -2.131 -1.438", "H 1.042 -0.275 -1.442", "H 1.695 1.019 -2.217", "H 0.832 -0.867 1.420", "H 2.806 -0.037 1.074", "H -0.789 1.880 0.059", "H -2.575 0.322 -2.280", "H -2.417 -0.235 2.548", "H -0.259 -1.478 2.407"]}, "run_times": ["search by a learned potential (OrbMol-v2) plus a model of solvation, 6 runs (11 to 23 atoms): 128 to 1,962 s each on 16 vCPUs (AMD EPYC, Intel Xeon).", "convergence of saddles, with the descents to their ends, by B3LYP-D4 in C-PCM water, in PySCF, 9 runs (23 atoms): 220 to 964 s each on 8 vCPUs (AMD EPYC).", "relaxation of the lowest candidates by B3LYP-D4 in C-PCM water, in PySCF, 8 runs (12 to 23 atoms): 87 to 718 s each on 8 vCPUs (AMD EPYC, Intel Xeon).", "vibrations by B3LYP-D4 in C-PCM water, in PySCF, 12 runs (12 to 23 atoms): 184 to 1,531 s each on 16 vCPUs (AMD EPYC, Intel Xeon).", "def2-TZVPD single points in PySCF, in four functionals in SMD water, and in ωB97M-V also in C-PCM and a vacuum, 16 runs (3 to 23 atoms): 18 to 1,563 s each on 4 vCPUs (AMD EPYC, Intel Xeon).", "relaxation of the lowest candidates by B3LYP-D4 in C-PCM water, in PySCF, 4 runs (3 to 11 atoms): 16 to 189 s each on 4 vCPUs (AMD EPYC).", "vibrations by B3LYP-D4 in C-PCM water, in PySCF, 4 runs (3 to 11 atoms): 7 to 174 s each on 4 vCPUs (AMD EPYC).", "search by a learned potential (OrbMol-v2) plus a model of solvation, 3 runs (3 to 9 atoms): 10 to 290 s each on 4 vCPUs (AMD EPYC)."]}